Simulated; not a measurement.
{"formula": "Ba3SrY2Sb2O12", "space_group": "R3", "property": "large polarons", "method": {"name": "r²SCAN, by Fröhlich's model and Feynman's solution of it, from the band masses, the Born charges and the vibrations at Γ", "program": "dft", "known_error": "In our tests on six simple semiconductors and halides, the electrons' coupling lay within 20% of the value that follows from measurements in five (listed by Devreese, arXiv:cond-mat/0004497) and was half of it in CuCl (whose measured phonon we took from memory), and holes, edges of d or f bands and compounds of Pb, Bi or Po weren't tested."}, "notes": ["Spin–orbit coupling is left out. Where an edge is made of the levels of Sb, other than s levels, it can change that carrier's mass severalfold, and the other values change with the mass.", "Masses are in electron masses, at the polar phonons' energy from each band edge, and α is the Fröhlich coupling. The model leaves out short-range forces, which can trap a carrier whatever its α.", "The remaining notes are on the crystal's structure and ground state.", "The gap in r²SCAN is typically 20 to 30% too narrow, by our tests."], "structure": {"cell": {"a": 5.944, "c": 28.988}, "sites": [["Ba", "3a", 0, 0, 0], ["Ba", "3a", 0, 0, 0.2497], ["Ba", "3a", 0, 0, 0.4997], ["Sr", "3a", 0, 0, 0.7484], ["Y", "3a", 0, 0, 0.3754], ["Y", "3a", 0, 0, 0.874], ["Sb", "3a", 0, 0, 0.1241], ["Sb", "3a", 0, 0, 0.6252], ["O", "9b", 0.0187, 0.5349, 0.2522], ["O", "9b", 0.0213, 0.5629, 0.7515], ["O", "9b", 0.1404, 0.3517, 0.8301], ["O", "9b", 0.1499, 0.3545, 0.3319]], "relaxed_in": "r²SCAN", "starting_structure": "a calculated one from the Materials Project"}, "values": {"electron_frohlich_coupling": 2.36, "electron_polaron_binding_meV": 130, "electron_polaron_mass_m_e": 0.7, "hole_frohlich_coupling": null, "hole_polaron_binding_meV": null, "hole_polaron_mass_m_e": null, "mean_longitudinal_polar_phonon_meV": 53}, "ground_state": {"method": "r²SCAN", "program": "dft", "energy_above_hull_meV_per_atom": 9, "magnetic_order": "none"}, "notes_on_the_results": {"notes": ["ε∞ is 3.90 and ε₀ is 22.6, and 1/ε∞ − 1/ε₀, as a mean over directions, is 0.212. The longitudinal polar modes that screen most lie between 18 and 89 meV. One mean stands for them only roughly.", "Electrons: the conductivity mass is 0.44, and α uses ⟨√m⟩² = 0.44. Summed over the polar modes, α is 2.36, and with a mean phonon of 53 meV the length √(ħ/2mω) is 12.8 Å. The polaron is bound by 130 meV, and its mass is 0.70.", "Holes: the conductivity mass is 2.5, and α uses ⟨√m⟩² = 3.3. Summed over the polar modes, α is 6.47, and with a mean phonon of 53 meV the length √(ħ/2mω) is 4.7 Å. The polaron is bound by 391 meV, and its mass is 73. With the band's anisotropy, the coupling is taken to add to the polaron's mass as α = 7.92 would in a round band. By direction and band, the masses run from about 1.8 to 19 or more, so one mass stands for them only roughly. The polaron's binding and mass are unsure, since so strongly coupled a carrier may well trap itself and hop, which a large polaron's model doesn't describe. None of these numbers for the holes counts as a value, since in r²SCAN another valley, or a flat stretch of the band, lies within 0.05 eV of their edge, and the model leaves that out.", "The remaining notes are on the crystal's structure and ground state.", "The crystal's relaxation began in space group P1 with 20 atoms in the primitive cell, and ended within 0.03 Å of the higher symmetry of space group R3."]}, "run_times": {"this_property": ["r²SCAN DFPT Γ-point phonons, permittivity and Born charges with their ground state (20 atoms, 32 k-points, further k-points of its own for the field's response): 84 s on 16 vCPUs (AMD EPYC).", "r²SCAN single point with band energies, 5 runs (20 atoms, 32 k-points): from 16 s (bands at 45 k-points) to 39 s (bands at 189 k-points) on 16 vCPUs (AMD EPYC), summing to 2.2 min.", "Together these used 58 vCPU-minutes."]}}